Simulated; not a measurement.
{"formula": "Mn2O3F", "space_group": "C2", "property": "orbital make-up of the electronic states", "method": {"name": "r²SCAN+U (U = 1.7 eV on Mn), with Löwdin's projections of the states", "program": "our DFT code", "known_error": "In our tests on eleven compounds of Cr to Ni, VASP's U, which acts on other orbitals than our DFT code's, gave the d states 1 to 9 points more of the valence edge, in one made the lowest empty state another band's, and moved the d states' centre up by up to 0.4 eV and the anion's p down by up to 0.6 in the five where those were compared, while another choice of orbitals often changes a share by 10 to 60% of itself."}, "notes": ["Our DFT code projects the states on free atoms' orbitals, made orthogonal by Löwdin's method, and our own script averages over energy, so counts and shares are approximate.", "A shell's centre is the mean energy of the middle 80% of its filled states, over all its element's atoms, and its marks are the means around their 10% and 90% points. Its count includes its share of the bonds, so a formally empty shell has one too.", "What a shell has below the lowest energy that is counted, as in the 2s bands of N, O and F, is left out, so its count can be short.", "Energies are from the Fermi level, and states are counted down to −12 eV. A shell may have gaps between its marks, so its centre is a mean and needn't be a level. Weight in a distant band can pull a mark far out, and the centre too.", "The U lowers the filled states of the shell that it acts on and raises the empty ones, so these figures depend on its size.", "Densities of states are of both spins, and are converged to about 5%, except beside narrow peaks and in dips. Those at the Fermi level are averaged over about 0.1 eV, so beside a steep edge they take in its tail.", "The rest of the states lies in shells that aren't named, such as most elements' outer s, or in no orbital, as between the atoms. Most metals' empty p shells aren't projected on, so their neighbours' counts and shares take in part of that weight.", "The remaining notes are on the crystal's structure and ground state.", "r²SCAN+U can choose the wrong magnetic order, or give one to a crystal that really has none."], "caution": "The crystal's structure or ground state is in some doubt; see the notes after the results.", "values": {"filled_shells": {"Mn 3d": {"electrons_per_atom": 4.8, "centre_eV": -4.5, "lower_mark_eV": -6.9, "upper_mark_eV": -1.7}, "O 2p": {"electrons_per_atom": 5.0, "centre_eV": -3.74, "lower_mark_eV": -6.4, "upper_mark_eV": -1.3}, "F 2p": {"electrons_per_atom": 5.6, "centre_eV": -5.59, "lower_mark_eV": -7.3, "upper_mark_eV": -3.2}}, "states_at_the_fermi_level_per_eV_per_atom": 0.081, "mean_states_per_eV_per_atom_in_ranges_from_the_fermi_level": {"−1.5 to 0 eV": 0.35, "−0.3 to 0 eV": 0.16, "0 to 0.3 eV": 0.075, "0 to 1.5 eV": 0.16}, "shares_at_the_fermi_level_percent": {"Mn 3d": 53, "O 2p": 33, "F 2p": 8, "the rest": 6}, "states_at_the_fermi_level_per_eV_per_atom_of_its_element": {"Mn 3d": 0.13, "O 2p": 0.053, "F 2p": 0.04}}, "structure": {"cell": {"a": 8.579, "b": 6.502, "c": 6.908, "beta": 110.7}, "sites": [["Mn", "2a", 0, 0, 0], ["Mn", "2b", 0, 0.9911, 0.5], ["Mn", "4c", 0.1658, 0.4709, 0.1653], ["Mn", "4c", 0.1675, 0.4506, 0.6658], ["O", "2a", 0, 0.2848, 0], ["O", "4c", 0.0634, 0.4551, 0.3715], ["O", "4c", 0.0997, 0.9765, 0.2958], ["O", "4c", 0.1751, 0.1648, 0.6718], ["O", "4c", 0.2316, 0.98, 0.0415], ["F", "2a", 0, 0.7, 0], ["F", "4c", 0.1553, 0.7556, 0.6548]], "relaxed_in": "r²SCAN+U (U = 1.7 eV on Mn)", "starting_structure": "a calculated one from the Materials Project"}, "ground_state": {"method": "r²SCAN+U", "program": "our DFT code", "energy_above_hull_meV_per_atom": 42, "magnetic_order": "ferromagnetic", "kind_of_order_is_decided_in_this_method": false}, "notes_on_the_results": {"notes": ["Within 1.5 eV of the Fermi level the density of states, per eV and atom and averaged over about 0.1 eV, is highest (0.62) at −1.05 eV. Within 1.5 eV of the Fermi level it is lowest (0.009) at −0.50 eV.", "The remaining notes are on the crystal's structure and ground state.", "Another structure of this formula, one from the Materials Project in space group Amm2, lies 8 meV per atom below the crystal.", "The gap depends on the magnetic order: on the k-points of the final runs in r²SCAN+U, an order with opposed spins at +9.5 meV per Mn has a gap of about 0.5 eV, where the given order has none.", "The electrons with a U may settle in several states, and this is the lowest that a search found in this cell.", "The crystal comes out as a metal with its U, which suits insulators: a U favours moments, and an order of charges or orbitals that would open a gap can be missed."]}, "run_times": {"this_property": ["Our DFT code, r²SCAN+U single point with density of states (18 atoms, 294 k-points, 1,690-point k-mesh for the density of states, spin-polarised): 5.0 min on 16 vCPUs (Intel Xeon)."]}}